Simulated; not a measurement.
{"formula": "WSeS", "space_group": "P-3m1", "property": "a calculation that gave no result", "of": {"calculation": "the study of a defect in HSE06", "settings": {"put": "Re", "on": "W"}}, "method": {"name": "the study of a defect in HSE06, for the crystal as relaxed in r²SCAN+rVV10", "program": "VASP 6.6.1"}, "caution": "The crystal's structure or ground state is in some doubt; see the notes after the results.", "structure": {"cell": {"a": 3.234, "c": 12.83}, "sites": [["W", "2d", "1/3", "2/3", 0.2402], ["Se", "2d", "1/3", "2/3", 0.6274], ["S", "2d", "1/3", "2/3", 0.879]], "relaxed_in": "r²SCAN+rVV10", "starting_structure": "a calculated one from the Materials Project"}, "ground_state": {"method": "r²SCAN+rVV10", "program": "our DFT code", "energy_above_hull_meV_per_atom": 11, "magnetic_order": "none"}, "notes_on_the_results": {"notes": ["Not enough of the hybrid's runs finished soundly to give an energy.", "The remaining notes are on the crystal's structure and ground state.", "Only estimates put some other structures of this formula higher, so one may still be lower. They rest on stored DFT results in VASP's r²SCAN+rVV10, shifted by a fit to the scale of our DFT code's r²SCAN+rVV10. Only the shift depends on structures that a learned potential relaxed.", "At its size, the gap in r²SCAN+rVV10 is typically 20 to 40% too narrow, by our tests, and can be under half the real one."]}, "run_times": {"this_calculation": ["Our DFT code, r²SCAN single point, 2 runs (6 atoms): 6 s (98 k-points) and 8 s (432 k-points) on 4 vCPUs (AMD EPYC).", "Our DFT code, r²SCAN single point with band energies, 4 runs (6 atoms): from 5 s (225 k-points, bands at 4 k-points) to 11 s (98 k-points, bands at 96 k-points) on 4 vCPUs (AMD EPYC), summing to 30 s.", "Our DFT code, HSE06 single point with band energies (6 atoms, 225 k-points, bands at 4 k-points): 71 s on 16 vCPUs (Intel Xeon).", "Our DFT code, r²SCAN DFPT Γ-point phonons, permittivity and Born charges with their ground state (6 atoms, 225 k-points, further k-points of its own for the field's response): 32 s on 4 vCPUs (AMD EPYC 9R45).", "pydefect, finite-size charge corrections, 20 runs: 2 to 7 s each on 4 vCPUs, summing to 59 s."]}}